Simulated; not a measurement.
{"formula": "Cs2Na2B10O17", "space_group": "C2/c", "property": "band gap", "method": {"name": "HSE06, without phonons or spin–orbit coupling, but for the values that name the coupling", "program": "dft"}, "notes": ["Coordinates of k are in the reciprocal axes of the conventional cell."], "values": {"band_gap_eV": 6.46, "gap_type": "indirect", "valence_top_at": "zone-boundary point k = (1, 0, 0)", "conduction_bottom_at": "Γ", "least_direct_gap_eV": 6.5, "least_direct_gap_at": "Γ", "band_gap_with_spin_orbit_eV": 6.46}, "structure": {"cell": {"a": 21.751, "b": 6.574, "c": 11.062, "beta": 105.41}, "sites": [["Cs", "8f", 0.0616, 0.1929, 0.0977], ["Na", "8f", 0.2339, 0.0405, 0.184], ["B", "8f", 0.0558, 0.2994, 0.7381], ["B", "8f", 0.1463, 0.3204, 0.6434], ["B", "8f", 0.1566, 0.1365, 0.8523], ["B", "8f", 0.168, 0.2221, 0.4396], ["B", "8f", 0.1814, 0.4273, 0.007], ["O", "4e", 0, 0.6119, 0.25], ["O", "8f", 0.0791, 0.3621, 0.6422], ["O", "8f", 0.0853, 0.1565, 0.8226], ["O", "8f", 0.1462, 0.1761, 0.5404], ["O", "8f", 0.1733, 0.0818, 0.3533], ["O", "8f", 0.1747, 0.4825, 0.1216], ["O", "8f", 0.1818, 0.2262, 0.979], ["O", "8f", 0.1822, 0.2333, 0.7596], ["O", "8f", 0.185, 0.4222, 0.4201]], "relaxed_in": "r²SCAN", "starting_structure": "a measured one from the Crystallography Open Database"}, "ground_state": {"method": "r²SCAN", "program": "dft", "energy_above_hull_meV_per_atom": 0, "band_gap_eV": 5.39, "magnetic_order": "none"}, "notes_on_the_results": {"notes": ["At their nearest, the two edges' k-points lie 0.30 Å⁻¹ apart.", "Spin–orbit coupling doesn't change the gap in r²SCAN on this structure, and so is taken not to change HSE06's."], "on_the_method": {"known_error": "In our tests on 19 crystals other than halides to which it gave over 6 eV, HSE06 missed the measured gap, mostly an edge of absorption, by 0.65 eV on average, and was usually too narrow."}}, "run_times": {"this_property": ["HSE06 single point with band energies (62 atoms, 9 k-points, bands at 5 k-points): 45 s on 16 vCPUs (Intel Xeon).", "r²SCAN+SOC single point with band energies (62 atoms, 16 k-points, with a search for the band edges over many further k-points): 53 s on 16 vCPUs (AMD EPYC).", "Together these used 26 vCPU-minutes.", "Of these, the runs added for a study of the band edges with spin–orbit coupling (methods run: r²SCAN+SOC) used 14 vCPU-minutes.", "A calculation may also rest on runs that weren't added for it."]}}